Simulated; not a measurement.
{"material": "amorphous SiO₂/largely crystalline HfO₂ with an oxide layer of Sr, at 3.6×10¹⁴ cations/cm²", "family": "thinner and thicker dipole layers between amorphous silica and largely crystalline hafnia", "design": {"dopant": "Sr", "codopant": null, "share": 50, "cations": 4}, "added_cations_1e14_per_cm2": {"Sr": 3.63}, "method": "Learned potentials made this structure. NEP89 quenched the two films, and PET-MAD relaxed them, and then, with every mass set to 25 u, melted the middle of the stack at 5000 K, held it at 3200 K for 4.5 ps, cooled it to 1400 K in 9 ps and then to 100 K, and relaxed it. r²SCAN at 500 eV (PAW, Γ point, dipole correction) then relaxed it for up to 12 steps, towards 0.12 eV/Å. Atoms tagged 0 stayed where the potentials put them, and those tagged 2 moved as one body. The undoped stacks' and crystalline oxides' values were calculated beforehand in the DFT code, with the same PAW files. A threshold shift is the vacuum step of a blank, which is the same stack with a layer of HfO₂, less this stack's. The blank's layer has as many cations as this one. What HSE06 adds to the blank is taken from a blank with eight. No cell was tested for whether bonds still join the silica to the hafnia.", "check_against_measurements": "At this dose the method failed its check. With La, Al and Y, mean shifts from the blank were 0.165 V off, where predicting no shift gives 0.166, though the three came out in the measured order. From the stack with no layer, which wasn't the check's zero, they were 0.05 V off. The measured values were interpolated or scaled from other doses, and the other elements and quantities are unchecked at this one. Measured with Sr alone, in other stacks: the most negative of five caps of unknown dose (Kirsch et al., Applied Physics Letters, 2008), whose shifts were 0.25 to 0.6 V in size (Sivasubramani et al., VLSI Symposium 2007).", "limits": "There is no silicon channel, gate metal or fixed charge, and the layer was put at the interface by hand. The potentials have no explicit long-range electrostatics. PET-MAD's energies favour large dipoles more than r²SCAN's do, so it probably exaggerates differences between layers. The slab's free faces can set its gap. The melt's height is fixed by an assumed volume for each oxide, which the added thickness mostly repeats.", "note": "This is one small glass. Its step scatters from glass to glass by 0.6 to 1.2 V, depending on the layer, so only the mean of many is a prediction. A state's shares are as the DFT code divides it among the atoms, and another division would give other shares.", "zero_of_the_shifts": "The blank only adds HfO₂ to HfO₂, which should shift nothing, yet its vacuum step lies 0.21 ± 0.05 V from that of the stack with no layer, for an unknown cause. So the zero of these shifts is unsure by about that much, and those from the blank were mostly more negative than the measured ones.", "threshold_shift_of_all_cells_V": {"mean": -0.639, "standard_error": 0.076, "cells": 128, "mean_from_the_stack_with_no_layer": -0.425}, "r2SCAN": {"vacuum_step_hafnia_less_silica_eV": 0.314, "slab_gap_eV": 3.742, "highest_filled_state_shares": {"O": 0.95, "Si": 0.0, "Hf": 0.05, "Sr": 0.0}, "lowest_empty_state_shares": {"O": 0.66, "Si": 0.13, "Hf": 0.07, "Sr": 0.14}, "threshold_shift_V": -1.926, "largest_force_left_eV_per_angstrom": 0.115, "dopants": {"Sr": {"effective_coordination_number": 4.16, "oxygen_bond_angstrom": 2.454, "share_of_its_oxygens_on_Si": 0.5, "share_of_its_oxygens_on_Hf": 0.64}}, "Si_O_Si_bridges": 46, "oxygens_on_one_Si": 4, "O_O_bonds": 0}, "structure_from_the_learned_potentials": {"cell_angstrom": [10.5, 10.5, 28.0], "elements": "O O O O O O Si O O O O Si O Si O O O O O O Si Si O O O Si O O Si Si O O Si O O O Si Si O O O Si O Si O Si O O O O O Si Si Si O O Si Si O Si O Si O Si O O O Si O O O Si O Hf Hf O O Hf O Hf Hf O O Hf O O Hf O O O O O Hf Hf Hf O O O O O O Hf O Hf O O O Hf O Hf O Hf Hf Hf O O Hf O O O O O O Hf O O O O O O O O Hf O O O Hf Hf O O Hf Hf O O O Sr Sr O Sr Sr O O", "tags": "01110010100100101010101110010100001011001011010001100111001001001101110112221122112222222111111122212222122211122111112121111222112112212122211111111111", "positions_angstrom": [[5.513, 0.102, 5.652], [9.746, 0.609, 9.963], [0.144, 6.574, 12.426], [6.289, 7.014, 10.435], [1.048, 9.253, 6.416], [4.401, 6.578, 8.54], [4.322, 3.559, 9.769], [0.268, 1.223, 5.611], [5.73, 0.968, 12.63], [9.171, 1.807, 7.597], [7.974, 6.078, 5.483], [4.363, 1.747, 12.266], [6.774, 4.021, 6.461], [9.333, 6.546, 8.225], [8.245, 0.421, 12.104], [2.059, 8.61, 8.73], [9.604, 8.804, 11.252], [5.366, 3.629, 8.543], [9.464, 6.615, 9.86], [2.837, 3.448, 9.103], [5.207, 7.645, 9.447], [8.251, 4.642, 6.262], [4.202, 4.832, 10.796], [8.116, 6.877, 12.218], [3.923, 2.949, 13.18], [6.03, 10.327, 8.666], [4.247, 4.987, 6.498], [6.442, 0.203, 10.17], [10.263, 1.562, 8.75], [2.566, 8.221, 10.215], [8.074, 7.434, 7.67], [4.642, 2.486, 6.244], [9.298, 1.867, 5.977], [9.106, 3.44, 5.54], [0.372, 0.408, 12.391], [2.879, 0.58, 6.151], [6.717, 0.026, 11.754], [2.837, 5.32, 11.566], [4.71, 0.629, 8.126], [7.489, 8.835, 5.556], [3.161, 0.605, 12.579], [4.408, 0.924, 6.536], [2.39, 6.752, 10.896], [1.842, 0.368, 11.651], [7.22, 0.104, 7.613], [3.695, 4.147, 14.275], [5.75, 8.758, 8.429], [9.016, 5.047, 7.651], [2.831, 7.26, 6.595], [1.877, 1.578, 10.621], [1.922, 9.328, 11.196], [1.318, 0.357, 6.532], [1.547, 7.996, 7.322], [1.612, 3.1, 10.097], [3.123, 5.439, 13.189], [1.683, 4.183, 11.306], [7.268, 7.373, 6.237], [4.265, 6.544, 6.918], [6.432, 9.008, 12.184], [5.257, 3.793, 6.93], [1.049, 0.831, 8.068], [6.594, 7.377, 12.005], [5.643, 7.14, 6.276], [7.098, 10.354, 6.001], [4.549, 2.262, 10.739], [4.157, 8.47, 10.397], [0.276, 7.023, 7.605], [9.603, 10.389, 11.404], [5.665, 6.779, 13.128], [0.19, 3.014, 9.366], [8.124, 0.929, 5.339], [9.564, 7.145, 11.439], [4.026, 10.013, 17.019], [0.411, 1.889, 22.23], [0.411, 7.144, 22.228], [5.664, 3.042, 22.652], [0.319, 10.073, 16.929], [5.573, 3.495, 17.276], [9.165, 8.293, 22.653], [9.162, 9.729, 21.124], [0.395, 0.914, 18.49], [9.194, 9.978, 18.994], [2.156, 8.291, 22.654], [7.411, 7.145, 22.233], [7.41, 0.64, 20.644], [3.91, 0.639, 20.642], [2.161, 4.478, 21.132], [5.662, 8.293, 22.661], [9.162, 5.851, 22.602], [5.68, 4.73, 18.99], [7.424, 9.991, 17.052], [0.507, 4.803, 17.039], [5.7, 8.751, 17.433], [2.234, 8.732, 17.088], [7.413, 0.97, 18.464], [7.341, 2.342, 16.889], [7.414, 3.366, 20.837], [3.911, 5.891, 20.646], [0.414, 5.882, 20.649], [9.141, 7.292, 18.815], [0.413, 3.356, 20.839], [3.91, 7.142, 22.233], [5.658, 0.602, 22.598], [2.16, 9.726, 21.123], [3.852, 2.259, 16.904], [0.411, 8.606, 20.83], [2.164, 5.849, 22.603], [5.663, 4.482, 21.127], [2.159, 7.258, 18.589], [3.88, 0.894, 18.489], [7.432, 7.507, 16.855], [5.661, 9.73, 21.129], [9.165, 4.48, 21.131], [7.41, 6.107, 18.525], [5.695, 7.29, 18.818], [9.123, 4.753, 18.856], [2.176, 3.524, 17.326], [5.672, 9.996, 19.012], [2.159, 3.038, 22.66], [5.102, 4.316, 15.013], [3.912, 3.364, 20.842], [2.116, 4.758, 19.031], [2.131, 2.029, 18.756], [3.908, 6.189, 18.541], [3.859, 4.768, 17.204], [9.16, 0.599, 22.597], [3.912, 8.613, 20.844], [0.41, 0.632, 20.645], [7.242, 4.819, 16.998], [9.174, 1.999, 18.622], [7.41, 5.892, 20.649], [9.141, 4.208, 15.165], [9.153, 8.72, 17.408], [9.162, 3.041, 22.657], [5.659, 5.851, 22.601], [5.627, 2.021, 18.725], [7.412, 1.896, 22.226], [0.409, 6.149, 18.508], [7.41, 8.613, 20.842], [2.16, 0.597, 22.595], [3.91, 1.892, 22.228], [9.112, 3.542, 17.034], [2.155, 9.982, 18.866], [0.287, 7.51, 16.84], [2.345, 3.849, 15.111], [0.501, 5.584, 14.687], [3.657, 8.101, 13.601], [0.471, 2.263, 16.802], [7.165, 5.548, 14.727], [1.282, 0.821, 15.027], [2.198, 9.057, 15.098], [4.047, 7.537, 16.852]]}, "structure_after_r2SCAN": {"cell_angstrom": [10.5, 10.5, 28.0], "elements": "O O O O O O Si O O O O Si O Si O O O O O O Si Si O O O Si O O Si Si O O Si O O O Si Si O O O Si O Si O Si O O O O O Si Si Si O O Si Si O Si O Si O Si O O O Si O O O Si O Hf Hf O O Hf O Hf Hf O O Hf O O Hf O O O O O Hf Hf Hf O O O O O O Hf O Hf O O O Hf O Hf O Hf Hf Hf O O Hf O O O O O O Hf O O O O O O O O Hf O O O Hf Hf O O Hf Hf O O O Sr Sr O Sr Sr O O", "tags": "01110010100100101010101110010100001011001011010001100111001001001101110112221122112222222111111122212222122211122111112121111222112112212122211111111111", "positions_angstrom": [[5.513, 0.102, 5.652], [9.714, 0.627, 9.936], [0.142, 6.704, 12.302], [6.284, 7.074, 10.416], [1.048, 9.253, 6.416], [4.401, 6.578, 8.54], [4.316, 3.564, 9.766], [0.268, 1.223, 5.611], [5.721, 1.057, 12.626], [9.171, 1.807, 7.597], [7.974, 6.078, 5.483], [4.315, 1.744, 12.23], [6.774, 4.021, 6.461], [9.333, 6.546, 8.225], [8.232, 0.567, 12.084], [2.059, 8.61, 8.73], [9.45, 8.875, 11.21], [5.366, 3.629, 8.543], [9.406, 6.644, 9.839], [2.837, 3.448, 9.103], [5.172, 7.669, 9.451], [8.251, 4.642, 6.262], [4.194, 4.843, 10.778], [8.064, 6.904, 12.208], [3.73, 2.934, 13.095], [6.03, 10.327, 8.666], [4.247, 4.987, 6.498], [6.434, 0.244, 10.157], [10.263, 1.562, 8.75], [2.541, 8.232, 10.221], [8.074, 7.434, 7.67], [4.642, 2.486, 6.244], [9.298, 1.867, 5.977], [9.106, 3.44, 5.54], [0.341, 0.445, 12.35], [2.879, 0.58, 6.151], [6.713, 0.122, 11.752], [2.804, 5.351, 11.493], [4.71, 0.629, 8.126], [7.489, 8.835, 5.556], [3.177, 0.554, 12.489], [4.408, 0.924, 6.536], [2.349, 6.726, 10.76], [1.821, 0.342, 11.628], [7.22, 0.104, 7.613], [3.498, 4.169, 14.148], [5.75, 8.758, 8.429], [9.016, 5.047, 7.651], [2.831, 7.26, 6.595], [1.852, 1.578, 10.613], [1.815, 9.32, 11.147], [1.318, 0.357, 6.532], [1.547, 7.996, 7.322], [1.605, 3.095, 10.086], [3.051, 5.489, 13.108], [1.655, 4.201, 11.268], [7.268, 7.373, 6.237], [4.265, 6.544, 6.918], [6.509, 9.098, 12.173], [5.257, 3.793, 6.93], [1.049, 0.831, 8.068], [6.556, 7.482, 11.978], [5.643, 7.14, 6.276], [7.098, 10.354, 6.001], [4.554, 2.266, 10.711], [4.126, 8.504, 10.384], [0.276, 7.023, 7.605], [9.557, 10.454, 11.395], [5.551, 6.897, 13.034], [0.192, 3.021, 9.333], [8.124, 0.929, 5.339], [9.485, 7.227, 11.396], [3.724, 10.331, 16.782], [0.125, 2.255, 21.966], [0.126, 7.51, 21.964], [5.378, 3.408, 22.388], [0.06, 10.405, 16.684], [5.317, 3.815, 17.04], [8.879, 8.66, 22.389], [8.876, 10.095, 20.86], [0.121, 1.25, 18.259], [8.899, 10.341, 18.716], [1.87, 8.658, 22.39], [7.125, 7.512, 21.969], [7.125, 1.006, 20.38], [3.625, 1.006, 20.378], [1.876, 4.844, 20.867], [5.376, 8.659, 22.397], [8.876, 6.218, 22.338], [5.385, 5.101, 18.701], [7.13, 10.341, 16.776], [0.247, 5.128, 16.814], [5.424, 9.101, 17.171], [1.867, 9.106, 16.859], [7.131, 1.301, 18.213], [7.071, 2.677, 16.654], [7.129, 3.732, 20.573], [3.626, 6.257, 20.382], [0.129, 6.249, 20.385], [8.858, 7.652, 18.561], [0.127, 3.723, 20.575], [3.625, 7.508, 21.969], [5.373, 0.968, 22.334], [1.874, 10.093, 20.859], [3.584, 2.582, 16.706], [0.126, 8.973, 20.566], [1.878, 6.216, 22.339], [5.377, 4.848, 20.863], [1.903, 7.61, 18.287], [3.614, 1.223, 18.258], [7.154, 7.856, 16.617], [5.375, 10.096, 20.865], [8.879, 4.846, 20.866], [7.132, 6.466, 18.258], [5.393, 7.648, 18.542], [8.858, 5.12, 18.611], [1.908, 3.833, 17.14], [5.396, 10.354, 18.742], [1.874, 3.405, 22.396], [4.914, 4.346, 14.863], [3.626, 3.731, 20.578], [1.865, 5.129, 18.774], [1.862, 2.374, 18.563], [3.635, 6.517, 18.261], [3.558, 5.125, 16.881], [8.874, 0.965, 22.333], [3.626, 8.98, 20.58], [0.125, 0.999, 20.381], [7.021, 5.151, 16.74], [8.895, 2.352, 18.387], [7.124, 6.258, 20.385], [8.977, 4.326, 14.923], [8.857, 9.055, 17.144], [8.876, 3.407, 22.392], [5.374, 6.217, 22.337], [5.36, 2.365, 18.495], [7.126, 2.262, 21.962], [0.13, 6.503, 18.259], [7.125, 8.98, 20.578], [1.874, 0.963, 22.331], [3.625, 2.258, 21.963], [8.862, 3.844, 16.857], [1.853, 10.342, 18.618], [-0.004, 7.842, 16.588], [2.089, 3.91, 14.892], [0.311, 5.721, 14.479], [3.601, 8.011, 14.039], [0.218, 2.586, 16.61], [7.002, 5.484, 14.401], [1.104, 1.193, 14.818], [1.908, 9.376, 14.875], [3.808, 7.85, 16.48]]}, "run_times": ["melt and quench of 2 cells with the learned potential PET-MAD, 64 runs (152 atoms): 2,214 to 6,472 s each on 4 vCPUs (AMD EPYC, Intel Xeon).", "r²SCAN relaxation, 128 runs (152 atoms): 79 to 532 s each on 16 vCPUs (AMD EPYC, Intel Xeon).", "HSE06 single point, 4 runs (152 atoms): 392 to 471 s each on 16 vCPUs (AMD EPYC)."]}